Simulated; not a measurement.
{"formula": "La4AgAu", "space_group": "P4/mcc", "property": "Mössbauer parameters", "of": {"nucleus": "197Au"}, "method": {"name": "r²SCAN", "program": "dft", "known_error": "Those of linear gold(I) were 11 to 38% too small, and those of square-planar gold(III) up to 1.9 mm/s off, most of all where the measured one is near zero. These runs use the DFT code's usual PAW data, as the ground state did."}, "notes": ["The hyperfine field rests on the calculated magnetic order, leaves out its orbital and dipolar parts, which can be as large, and isn't given as a value. It has hardly been tested at this nucleus, and may be several times off.", "Spin–orbit coupling is left out, which can move the gradients at and beside Au. In our tests it moved some heavy elements' by next to nothing, and Bi's in Bi₂Se₃ by over half.", "The gradients are those of the magnetic state, whose order, uneven filling of the orbitals or slight distortion can give a site a gradient or an asymmetry that the structure's symmetry forbids.", "A range runs over a site's atoms, which the magnetic state makes differ.", "The line was fitted to shifts from −1.47 to +2.45 mm/s, so one outside that range may be further off.", "The remaining notes are on the crystal's structure and ground state.", "r²SCAN can give a metal moments that are too large, or that the real one lacks, and can choose the wrong order."], "structure": {"cell": {"a": 7.506, "c": 6.757}, "sites": [["La", "8m", 0.1767, 0.3311, 0], ["Ag", "2a", 0, 0, 0.25], ["Au", "2c", 0.5, 0.5, 0.25]], "relaxed_in": "r²SCAN", "starting_structure": "a calculated one from the Alexandria database"}, "values": {"sites": {"Au": {"isomer_shift_mm_per_s": null, "quadrupole_splitting_mm_per_s": {"from": 0.6, "to": 0.72}, "Vzz_1e21_V_per_m2": {"from": 5.68, "to": 6.77}, "asymmetry": 0, "Vzz_axis": "along c (towards a neighbouring Au)", "contact_hyperfine_field_T": null}}}, "ground_state": {"method": "r²SCAN", "program": "dft", "energy_above_hull_meV_per_atom": null, "magnetic_order": "antiferromagnetic"}, "notes_on_the_results": {"notes": ["The parameters are for atoms at rest. Velocities are for the γ ray of 77.3 keV. The splitting has the sign of eQVzz, for the ground level's tabulated quadrupole moment Q of +547 mb (Stone, IAEA, INDC(NDS)-0833, 2021).", "At Au the isomer shift comes out as +7.25 to +7.30 mm/s.", "At Au the calculation gives a contact hyperfine field of zero.", "The isomer shift is against a source in Pt, from the density at the nucleus by a straight line that is fitted to the measured shifts of 12 sites. It misses those by nearly a fifth of their range, so the shift isn't given as a value.", "The remaining notes are on the crystal's structure and ground state.", "We don't give the energy above the hull, which is in doubt."]}, "run_times": {"this_property": ["r²SCAN single point with electric field gradients (24 atoms, 294 k-points, spin-polarised): 8.1 min on 16 vCPUs (Intel Xeon).", "r²SCAN single point with electric field gradients on a coarser k-mesh as a check (24 atoms, 128 k-points, spin-polarised): 7.5 min on 16 vCPUs (Intel Xeon).", "Together these used 4.2 vCPU-hours."]}}